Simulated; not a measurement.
{"formula": "Fe4GaSb12", "space_group": "Im-3", "property": "relaxed structure and formation energy", "method": {"name": "r²SCAN", "program": "dft", "known_error": "On magnetic metals in our tests, it missed measured formation enthalpies by 0.08 eV per atom and volumes by 2% on average. Its competing phases and elements may have used any of our builds. Put on one zero, their energies agreed within 0.13 meV per atom in nine of ten, but about one magnetic run in fifty ended in another state."}, "notes": ["A learned potential took the relaxation's first steps, and DFT finished it. No distortion of lower symmetry was looked for, except any that an order of spins or orbitals brings, so the crystal may be unstable against one.", "The values with spin–orbit coupling rest on a further run, with no atom moved and the spins started along c. All the others leave it out.", "The hull is built from a list of measured and predicted phases of these elements, in the same method. Most of those were relaxed by a learned potential and then loosely by DFT, which in a few left the potential's cell as it was.", "In our tests the cohesive energies of 22 transition metals missed by 0.4 eV per atom on average, and a compound carries its elements' errors in proportion.", "The states at the Fermi level are averaged over about 0.1 eV.", "Our list of phases has no other structure of this formula, so none was compared.", "r²SCAN puts the magnetic metals Cr, Fe and Co too low in energy beside many of their compounds, so one that has been made can seem unstable, most of all where that element is among its competing phases. In our tests, the formation energies of CoSb, Co₂P, Zr₂Co, HfCo₂, FeGe, FeSi and Cr₃Si lay about 0.1 to 0.2 eV per atom above measured ones, but those of Pt's alloys with Cr or Fe (CrPt₃, FePt, FePt₃ and Fe₃Pt) lay about as far below.", "r²SCAN can give a metal moments that are too large, or that the real one lacks, and can choose the wrong order."], "structure": {"cell": {"a": 9.217}, "sites": [["Fe", "8c", 0.25, 0.25, 0.25], ["Ga", "2a", 0, 0, 0], ["Sb", "24g", 0, 0.158, 0.337]], "relaxed_in": "r²SCAN", "before_relaxation": {"source": "a calculated one from the Alexandria database", "space_group": "Im-3", "cell": {"a": 9.195}, "sites": [["Fe", "8c", 0.25, 0.25, 0.25], ["Ga", "2a", 0, 0, 0], ["Sb", "24g", 0, 0.1606, 0.3321]]}}, "values": {"formation_energy_eV_per_atom": 0.072, "energy_above_hull_meV_per_atom": 103, "cohesive_energy_eV_per_atom": 2.99, "band_gap_eV": 0.0, "states_at_fermi_level_per_eV_per_atom": 0.25, "unenhanced_sommerfeld_coefficient_mJ_per_K2_per_mol_of_atoms": 0.58, "density_g_per_cm3": 7.44, "volume_Å3_per_atom": 23.03, "magnetic_order": "antiferromagnetic", "kind_of_order_is_decided_in_this_method": true, "net_moment_μB_per_formula_unit": 0.0, "formation_energy_with_spin_orbit_eV_per_atom": 0.075, "band_gap_with_spin_orbit_eV": 0.0, "states_at_fermi_level_with_spin_orbit_per_eV_per_atom": 0.25, "dimensions_of_bonding": 3, "is_polar": false, "nearest_neighbours_Å": {"Fe–Sb": 2.58, "Ga–Sb": 3.43}, "neighbours": {"Fe": "6 Sb at 2.58 Å [octahedron, angles 85 to 95°]", "Ga": "12 Sb at 3.43 Å [distorted icosahedron]", "Sb": "2 Fe at 2.58 Å (126° apart), 2 Sb at 2.91 and 3.00 Å and 1 Ga at 3.43 Å"}, "shortest_distances_of_other_pairs_Å": {"Fe–Ga": 3.99}, "lowest_mixture_of_other_formulas": [{"formula": "Sb", "share_of_atoms": 0.694}, {"formula": "Fe5Ga", "space_group": "C2/m", "share_of_atoms": 0.282, "formation_energy_eV_per_atom": -0.09, "structure_is_by_analogy": true}, {"formula": "GaSb", "space_group": "F-43m", "share_of_atoms": 0.024, "formation_energy_eV_per_atom": -0.235, "structure_is_from": "the Materials Project"}], "energy_above_that_mixture_meV_per_atom": 103}, "notes_on_the_results": {"notes": ["The formation energy is relative to ferromagnetic bcc Fe, α-Ga and rhombohedral Sb."]}, "run_times": {"relaxation_and_ground_state": ["The learned potential PET-OMat, first guess at the structure, which DFT may not use (17 atoms): 10 s on 4 vCPUs (AMD EPYC).", "r²SCAN single point, 5 runs (17 atoms): from 12 s (5×5×5 k-mesh, light settings) to 40 s (108 k-points, spin-polarised, light settings) on 4 vCPUs (Intel Xeon), summing to 1.9 min.", "r²SCAN single point, 8 runs (spin-polarised, light settings): from 9 s to 46 s (both of those: 17 atoms, 5×5×5 k-mesh) on 16 vCPUs, summing to 3.4 min.", "r²SCAN relaxation, 8 runs (spin-polarised): from 26 s (17 atoms, 256 k-points, 2 steps) to 81 s (34 atoms, 128 k-points, 4 steps) on 16 vCPUs (Intel Xeon), summing to 6.4 min.", "r²SCAN single point with band energies (34 atoms, 128 k-points, bands at 32 k-points, spin-polarised): 1.9 min on 16 vCPUs (Intel Xeon).", "r²SCAN single point with density of states (34 atoms, 32 k-points, 256-point k-mesh for the density of states, spin-polarised): 49 s on 16 vCPUs (Intel Xeon).", "r²SCAN+SOC single point with density of states (34 atoms, 32 k-points, 256-point k-mesh for the density of states): 9.4 min on 16 vCPUs (Intel Xeon).", "Together these used 6.0 vCPU-hours."]}}